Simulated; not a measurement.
{"formula": "MnRu2Zn", "space_group": "P4/mmm", "property": "plasma frequency and Fermi velocity", "method": {"name": "r²SCAN", "program": "The DFT code and BoltzTraP2 26.3.1", "known_error": "In our tests on 28 metals, its plasma frequencies missed the measured ones by 13% in the median and were mostly too high, most of all in the magnets Fe and FeSn, at 1.7 and 2.6 times the measured."}, "notes": ["BoltzTraP2 interpolated the bands from 459 irreducible k-points. The sums over the Fermi surface are at 300 K, without spin–orbit coupling. The plasma frequency is Drude's, unscreened. All electrons are taken to have one mean free path λ, which isn't calculated. Correlations that make electrons heavier are left out.", "These are the figures of the magnetic order that is given, and can change much with that order.", "The remaining notes are on the crystal's structure and ground state.", "r²SCAN can give a metal moments that are too large, or that the real one lacks, and can choose the wrong order."], "values": {"plasma_frequency_eV": 4.7, "rms_fermi_velocity_1e5_m_per_s": 5.1, "resistivity_times_mean_free_path_1e-16_ohm_m2": 12.5, "lowest_plasma_frequency_eV": 2.52, "highest_plasma_frequency_eV": 5.47, "resistivity_times_mean_free_path_along_best_axis_1e-16_ohm_m2": 9.54, "resistivity_times_mean_free_path_along_worst_axis_1e-16_ohm_m2": 33.6}, "structure": {"cell": {"a": 2.966, "c": 6.039}, "sites": [["Mn", "1a", 0, 0, 0], ["Ru", "2h", 0.5, 0.5, 0.2432], ["Zn", "1b", 0, 0, 0.5]], "relaxed_in": "r²SCAN", "starting_structure": "a calculated one from the Alexandria database"}, "ground_state": {"method": "r²SCAN", "program": "dft", "energy_above_hull_meV_per_atom": 49, "magnetic_order": "antiferromagnetic"}, "notes_on_the_results": {"notes": ["The plasma frequency is 5.47 eV in the ab plane and 2.52 along c, with a root mean square of 4.70. On their own k-mesh, these sums have 0.43 states per eV and atom at the Fermi level.", "The resistivity times λ is 9.54 × 10⁻¹⁶ Ω m² in the ab plane and 33.6 along c, with a harmonic mean of 12.5."]}, "run_times": {"this_property": ["r²SCAN single point with band energies, 5 runs (8 atoms, 864 k-points, spin-polarised): from 9 s (bands at 84 k-points) to 23 s (bands at 320 k-points) on 16 vCPUs (AMD EPYC), summing to 88 s.", "BoltzTraP2, band interpolation and Boltzmann transport, 3 runs (8 atoms, 16 bands): from 11 s (198 irreducible k-points) to 14 s (84 irreducible k-points) on 4 vCPUs (Intel Xeon), summing to 38 s.", "Together these used 26 vCPU-minutes."]}}